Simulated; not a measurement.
{"formula": "HfCo3B2", "space_group": "P6/mmm", "property": "surface energy and work function", "of": {"face": "(1 0 -1 0)", "terminations": ["HfCo, with B at 1.38 Å beneath it as cut", "B, with 2 Co at 0.69 Å beneath it as cut"]}, "method": {"name": "r²SCAN on a slab", "program": "dft", "known_error": "In our r²SCAN tests, work functions were 0.2 eV too low on average and up to 0.7 (37 faces of 16 crystals), and five elements' mean surface energies within 21% of measurement; compounds' are untested."}, "notes": ["The slab has no spin, so any moment that Co would take up at the face is left out.", "The surface stress is rough: in our test on one face of a metal, it went from 0.8 to 1.9 N/m with the mesh and the thickness.", "The cut breaks 27.6 Hf–Co (2.83 Å), 20.7 Hf–B (2.77 Å), 13.8 Co–B (2.05 Å) and 13.8 Co–Co (2.40 Å) bonds per nm², for the two new faces together.", "The slab's two sides differ, so its energy and stress are their means, and any pair of numbers is in the order of the terminations.", "The slab is bare and stoichiometric. A learned potential (PET-OMat) chose its cut and starting positions, from which r²SCAN relaxed it, with its middle held. A reconstruction may have been missed, and no other thickness was tried.", "The values leave out spin–orbit coupling.", "The remaining notes are on the crystal's structure and ground state.", "A real form can lie above another if it is made at high pressure or temperature. DFT can also misrank two forms, as r²SCAN puts rutile above anatase, and hcp Co above bcc.", "r²SCAN puts the magnetic metals Cr, Fe and Co too low in energy beside many of their compounds, so one that has been made can seem unstable, most of all where that element is among its competing phases."], "caution": "The crystal's structure or ground state is in some doubt; see the notes after the results.", "structure": {"cell": {"a": 4.791, "c": 3.025}, "sites": [["Hf", "1a", 0, 0, 0], ["Co", "3g", 0.5, 0, 0.5], ["B", "2c", "1/3", "2/3", 0]], "relaxed_in": "r²SCAN", "starting_structure": "a measured one from the Crystallography Open Database", "slab": {"atoms": 24, "thickness_A": 16.6, "surface_cell": {"a": 3.03, "b": 4.79, "gamma": 90.0}}}, "values": {"mean_surface_energy_J_per_m2": 3.01, "work_function_eV": [4.9, 5.35], "mean_tensile_surface_stress_averaged_over_directions_N_per_m": 1.9, "outer_atoms_move_out_from_slab_middle_A": [{"Hf": -0.21, "Co": 0.06}, {"B": -0.35}]}, "ground_state": {"method": "r²SCAN", "program": "dft", "energy_above_hull_meV_per_atom": 47, "magnetic_order": "none"}, "notes_on_the_results": {"notes": ["The remaining notes are on the crystal's structure and ground state.", "Another structure of this formula, one from the Materials Project in space group R-3m, lies 15 meV per atom below the crystal."]}, "run_times": {"this_property": ["The learned potential PET-OMat, first guess at the structure, which DFT may not use (6 atoms): 9 s on 4 vCPUs (AMD EPYC).", "The learned potential PET-OMat, screening and relaxations of candidate slabs, 4 runs (at most 112 atoms): from 73 s (1 face) to 5.9 min (11 faces) on 16 vCPUs (AMD EPYC), summing to 11 min.", "r²SCAN relaxation in a fixed cell, 5 runs (cell with vacuum): from 23 s (30 atoms, 64 k-points, 5 steps) to 2.3 min (60 atoms, 35 k-points, 6 steps) on 16 vCPUs (AMD EPYC), summing to 5.7 min.", "r²SCAN single point, 7 runs: from 20 s (12 atoms, 1,848 k-points) to 2.5 min (60 atoms, 70 k-points, cell with vacuum) on 16 vCPUs (AMD EPYC), summing to 9.1 min.", "r²SCAN single point, 3 runs (6 atoms): from 13 s (3,168 k-points) to 43 s (3,888 k-points) on 4 vCPUs (AMD EPYC), summing to 99 s.", "Together these used 6.9 vCPU-hours.", "These runs were for 5 cuts of its faces together."]}}